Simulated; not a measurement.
{"series": "dissociative adsorption, as the face changes (reaction: GeH₄(g) → GeH₃* + H*; crystal: 4H-SiC; cover of the other sites: H; site: an atom of a step's edge and a top atom bonded to it)", "what_changes": "the face", "about": "These values are gathered from the members' own records, and the series may have further members that aren't given here. A pair of members is compared in the methods that have both. The methods disagree on it if two put it in opposite orders, each by more than any stated margin, and it's otherwise too close to tell if one is within that margin. Signs are counted likewise. A percentage is null where the mean size is within the margin. Agreement between methods doesn't show that they're right.", "quantities": [{"quantity": "the barrier from the lowest earlier minimum on the surface to the saddle, in eV", "methods_and_checks": ["Plane-wave PAW DFT on slabs in the DFT code, with no zero-point terms. A learned potential proposed the structures, r²SCAN+rVV10 converged them, and any other method is a single point on those. This sort of step missed our check against measurements. Against 3 measured activation energies of hydrides' and HCl's sticking on Si(001) and Ge(001), with zero-point terms added and the lowest of our mechanisms for each, r²SCAN+rVV10 was off by 0.33 eV on average (98% of their mean size), and too low in each. On the same structures the error was 0.26 eV (77%) in HSE06-D3(BJ), 0.21 eV (62%) in rev-vdW-DF2, 0.19 eV (57%) in RPBE. An apparent activation energy of sticking is only a rough measure of the saddle's energy from the gas. RPBE has no dispersion term, so can put a state that dispersion binds, as it does a large adsorbed molecule, far too high. The methods' agreement is therefore also counted without it."], "members": [{"member": "(000-1) with bilayer steps, at an atom of a step's edge and a top atom bonded to it (bare Si and bare C)", "r²SCAN+rVV10": 0.35, "HSE06-D3(BJ)": 0.3, "rev-vdW-DF2": 0.35, "RPBE": 0.33, "ωB97M-V": 0.39}, {"member": "(0001) with bilayer steps, at an atom of a step's edge and a top atom bonded to it (bare C and bare Si)", "note": "Its reaction energy is for the product in which GeH₃ goes to the Si atom and H to the C atom, and its other values are for a path on which GeH₃ goes to the C atom and H to the Si atom.", "r²SCAN+rVV10": 0.31, "HSE06-D3(BJ)": 0.23, "rev-vdW-DF2": 0.3, "RPBE": 0.39, "ωB97M-V": 0.31}], "agreement": {"margin": 0.03, "all methods but RPBE": {"on_each_member's_sign": {"agree": 2, "disagree": 0}, "on_each_pair's_order": {"agree": 1, "disagree": 0}}, "all methods": {"on_each_member's_sign": {"agree": 2, "disagree": 0}, "on_each_pair's_order": {"agree": 0, "disagree": 1}}, "HSE06-D3(BJ) against r²SCAN+rVV10": {"on_each_member's_sign": {"agree": 2, "disagree": 0}, "on_each_pair's_order": {"agree": 1, "disagree": 0}, "mean_difference": -0.065, "mean_absolute_difference_as_percent_of_the_mean_size": 19.7, "mean_absolute_difference_in_changes_between_members_as_percent_of_their_mean_size": 75.0}, "rev-vdW-DF2 against r²SCAN+rVV10": {"on_each_member's_sign": {"agree": 2, "disagree": 0}, "on_each_pair's_order": {"agree": 1, "disagree": 0}, "mean_difference": -0.005, "mean_absolute_difference_as_percent_of_the_mean_size": 1.5, "mean_absolute_difference_in_changes_between_members_as_percent_of_their_mean_size": 25.0}, "ωB97M-V against r²SCAN+rVV10": {"on_each_member's_sign": {"agree": 2, "disagree": 0}, "on_each_pair's_order": {"agree": 1, "disagree": 0}, "mean_difference": 0.02, "mean_absolute_difference_as_percent_of_the_mean_size": 6.1, "mean_absolute_difference_in_changes_between_members_as_percent_of_their_mean_size": 100.0}, "RPBE against r²SCAN+rVV10": {"on_each_member's_sign": {"agree": 2, "disagree": 0}, "on_each_pair's_order": {"agree": 0, "disagree": 1}, "mean_difference": 0.03, "mean_absolute_difference_as_percent_of_the_mean_size": 15.2, "mean_absolute_difference_in_changes_between_members_as_percent_of_their_mean_size": 250.0}}}, {"quantity": "the largest rise on the whole way from the reactants to the products, any desorption included, in eV", "methods_and_checks": ["Plane-wave PAW DFT on slabs in the DFT code, with no zero-point terms. A learned potential proposed the structures, r²SCAN+rVV10 converged them, and any other method is a single point on those. This sort of step missed our check against measurements. Against 3 measured activation energies of hydrides' and HCl's sticking on Si(001) and Ge(001), with zero-point terms added and the lowest of our mechanisms for each, r²SCAN+rVV10 was off by 0.33 eV on average (98% of their mean size), and too low in each. On the same structures the error was 0.26 eV (77%) in HSE06-D3(BJ), 0.21 eV (62%) in rev-vdW-DF2, 0.19 eV (57%) in RPBE. An apparent activation energy of sticking is only a rough measure of the saddle's energy from the gas. RPBE has no dispersion term, so can put a state that dispersion binds, as it does a large adsorbed molecule, far too high. The methods' agreement is therefore also counted without it."], "members": [{"member": "(000-1) with bilayer steps, at an atom of a step's edge and a top atom bonded to it (bare Si and bare C)", "r²SCAN+rVV10": 0.35, "HSE06-D3(BJ)": 0.3, "rev-vdW-DF2": 0.35, "RPBE": 0.51, "ωB97M-V": 0.39}, {"member": "(0001) with bilayer steps, at an atom of a step's edge and a top atom bonded to it (bare C and bare Si)", "note": "Its reaction energy is for the product in which GeH₃ goes to the Si atom and H to the C atom, and its other values are for a path on which GeH₃ goes to the C atom and H to the Si atom.", "r²SCAN+rVV10": 0.31, "HSE06-D3(BJ)": 0.23, "rev-vdW-DF2": 0.3, "RPBE": 0.39, "ωB97M-V": 0.31}], "agreement": {"margin": 0.03, "all methods but RPBE": {"on_each_member's_sign": {"agree": 2, "disagree": 0}, "on_each_pair's_order": {"agree": 1, "disagree": 0}}, "all methods": {"on_each_member's_sign": {"agree": 2, "disagree": 0}, "on_each_pair's_order": {"agree": 1, "disagree": 0}}, "HSE06-D3(BJ) against r²SCAN+rVV10": {"on_each_member's_sign": {"agree": 2, "disagree": 0}, "on_each_pair's_order": {"agree": 1, "disagree": 0}, "mean_difference": -0.065, "mean_absolute_difference_as_percent_of_the_mean_size": 19.7, "mean_absolute_difference_in_changes_between_members_as_percent_of_their_mean_size": 75.0}, "rev-vdW-DF2 against r²SCAN+rVV10": {"on_each_member's_sign": {"agree": 2, "disagree": 0}, "on_each_pair's_order": {"agree": 1, "disagree": 0}, "mean_difference": -0.005, "mean_absolute_difference_as_percent_of_the_mean_size": 1.5, "mean_absolute_difference_in_changes_between_members_as_percent_of_their_mean_size": 25.0}, "ωB97M-V against r²SCAN+rVV10": {"on_each_member's_sign": {"agree": 2, "disagree": 0}, "on_each_pair's_order": {"agree": 1, "disagree": 0}, "mean_difference": 0.02, "mean_absolute_difference_as_percent_of_the_mean_size": 6.1, "mean_absolute_difference_in_changes_between_members_as_percent_of_their_mean_size": 100.0}, "RPBE against r²SCAN+rVV10": {"on_each_member's_sign": {"agree": 2, "disagree": 0}, "on_each_pair's_order": {"agree": 1, "disagree": 0}, "mean_difference": 0.12, "mean_absolute_difference_as_percent_of_the_mean_size": 36.4, "mean_absolute_difference_in_changes_between_members_as_percent_of_their_mean_size": 200.0}}}, {"quantity": "the saddle's energy from the gas, in eV", "methods_and_checks": ["Plane-wave PAW DFT on slabs in the DFT code, with no zero-point terms. A learned potential proposed the structures, r²SCAN+rVV10 converged them, and any other method is a single point on those. This sort of step missed our check against measurements. Against 3 measured activation energies of hydrides' and HCl's sticking on Si(001) and Ge(001), with zero-point terms added and the lowest of our mechanisms for each, r²SCAN+rVV10 was off by 0.33 eV on average (98% of their mean size), and too low in each. On the same structures the error was 0.26 eV (77%) in HSE06-D3(BJ), 0.21 eV (62%) in rev-vdW-DF2, 0.19 eV (57%) in RPBE. An apparent activation energy of sticking is only a rough measure of the saddle's energy from the gas. RPBE has no dispersion term, so can put a state that dispersion binds, as it does a large adsorbed molecule, far too high. The methods' agreement is therefore also counted without it."], "members": [{"member": "(000-1) with bilayer steps, at an atom of a step's edge and a top atom bonded to it (bare Si and bare C)", "r²SCAN+rVV10": -0.03, "HSE06-D3(BJ)": -0.21, "rev-vdW-DF2": 0.01, "RPBE": 0.51, "ωB97M-V": -0.01}, {"member": "(0001) with bilayer steps, at an atom of a step's edge and a top atom bonded to it (bare C and bare Si)", "note": "Its reaction energy is for the product in which GeH₃ goes to the Si atom and H to the C atom, and its other values are for a path on which GeH₃ goes to the C atom and H to the Si atom.", "r²SCAN+rVV10": -0.19, "HSE06-D3(BJ)": -0.37, "rev-vdW-DF2": -0.15, "RPBE": 0.36, "ωB97M-V": -0.19}], "agreement": {"margin": 0.03, "all methods but RPBE": {"on_each_member's_sign": {"agree": 1, "disagree": 0, "too_close_to_tell": 1}, "on_each_pair's_order": {"agree": 1, "disagree": 0}}, "all methods": {"on_each_member's_sign": {"agree": 0, "disagree": 2}, "on_each_pair's_order": {"agree": 1, "disagree": 0}}, "HSE06-D3(BJ) against r²SCAN+rVV10": {"on_each_member's_sign": {"agree": 1, "disagree": 0, "too_close_to_tell": 1}, "on_each_pair's_order": {"agree": 1, "disagree": 0}, "mean_difference": -0.18, "mean_absolute_difference_as_percent_of_the_mean_size": 163.6, "mean_absolute_difference_in_changes_between_members_as_percent_of_their_mean_size": 0.0}, "rev-vdW-DF2 against r²SCAN+rVV10": {"on_each_member's_sign": {"agree": 1, "disagree": 0, "too_close_to_tell": 1}, "on_each_pair's_order": {"agree": 1, "disagree": 0}, "mean_difference": 0.04, "mean_absolute_difference_as_percent_of_the_mean_size": 36.4, "mean_absolute_difference_in_changes_between_members_as_percent_of_their_mean_size": 0.0}, "ωB97M-V against r²SCAN+rVV10": {"on_each_member's_sign": {"agree": 1, "disagree": 0, "too_close_to_tell": 1}, "on_each_pair's_order": {"agree": 1, "disagree": 0}, "mean_difference": 0.01, "mean_absolute_difference_as_percent_of_the_mean_size": 9.1, "mean_absolute_difference_in_changes_between_members_as_percent_of_their_mean_size": 12.5}, "RPBE against r²SCAN+rVV10": {"on_each_member's_sign": {"agree": 0, "disagree": 1, "too_close_to_tell": 1}, "on_each_pair's_order": {"agree": 1, "disagree": 0}, "mean_difference": 0.545, "mean_absolute_difference_as_percent_of_the_mean_size": 495.5, "mean_absolute_difference_in_changes_between_members_as_percent_of_their_mean_size": 6.3}}}, {"quantity": "the adsorption energy, in eV", "methods_and_checks": ["Plane-wave PAW DFT on slabs in the DFT code, with no zero-point terms. A learned potential proposed the structures, r²SCAN+rVV10 converged them, and any other method is a single point on those. This sort of step missed our check against measurements. Against 3 measured activation energies of hydrides' and HCl's sticking on Si(001) and Ge(001), with zero-point terms added and the lowest of our mechanisms for each, r²SCAN+rVV10 was off by 0.33 eV on average (98% of their mean size), and too low in each. On the same structures the error was 0.26 eV (77%) in HSE06-D3(BJ), 0.21 eV (62%) in rev-vdW-DF2, 0.19 eV (57%) in RPBE. An apparent activation energy of sticking is only a rough measure of the saddle's energy from the gas. RPBE has no dispersion term, so can put a state that dispersion binds, as it does a large adsorbed molecule, far too high. The methods' agreement is therefore also counted without it."], "members": [{"member": "(000-1) with bilayer steps, at an atom of a step's edge and a top atom bonded to it (bare Si and bare C)", "r²SCAN+rVV10": -0.37, "HSE06-D3(BJ)": -0.51, "rev-vdW-DF2": -0.34, "RPBE": 0.18, "ωB97M-V": -0.4}, {"member": "(0001) with bilayer steps, at an atom of a step's edge and a top atom bonded to it (bare C and bare Si)", "note": "Its reaction energy is for the product in which GeH₃ goes to the Si atom and H to the C atom, and its other values are for a path on which GeH₃ goes to the C atom and H to the Si atom.", "r²SCAN+rVV10": -0.5, "HSE06-D3(BJ)": -0.6, "rev-vdW-DF2": -0.44, "RPBE": -0.03, "ωB97M-V": -0.5}], "agreement": {"margin": 0.03, "all methods but RPBE": {"on_each_member's_sign": {"agree": 2, "disagree": 0}, "on_each_pair's_order": {"agree": 1, "disagree": 0}}, "all methods": {"on_each_member's_sign": {"agree": 0, "disagree": 1, "too_close_to_tell": 1}, "on_each_pair's_order": {"agree": 1, "disagree": 0}}, "HSE06-D3(BJ) against r²SCAN+rVV10": {"on_each_member's_sign": {"agree": 2, "disagree": 0}, "on_each_pair's_order": {"agree": 1, "disagree": 0}, "mean_difference": -0.12, "mean_absolute_difference_as_percent_of_the_mean_size": 27.6, "mean_absolute_difference_in_changes_between_members_as_percent_of_their_mean_size": 30.8}, "rev-vdW-DF2 against r²SCAN+rVV10": {"on_each_member's_sign": {"agree": 2, "disagree": 0}, "on_each_pair's_order": {"agree": 1, "disagree": 0}, "mean_difference": 0.045, "mean_absolute_difference_as_percent_of_the_mean_size": 10.3, "mean_absolute_difference_in_changes_between_members_as_percent_of_their_mean_size": 23.1}, "ωB97M-V against r²SCAN+rVV10": {"on_each_member's_sign": {"agree": 2, "disagree": 0}, "on_each_pair's_order": {"agree": 1, "disagree": 0}, "mean_difference": -0.015, "mean_absolute_difference_as_percent_of_the_mean_size": 3.4, "mean_absolute_difference_in_changes_between_members_as_percent_of_their_mean_size": 23.1}, "RPBE against r²SCAN+rVV10": {"on_each_member's_sign": {"agree": 0, "disagree": 1, "too_close_to_tell": 1}, "on_each_pair's_order": {"agree": 1, "disagree": 0}, "mean_difference": 0.51, "mean_absolute_difference_as_percent_of_the_mean_size": 117.2, "mean_absolute_difference_in_changes_between_members_as_percent_of_their_mean_size": 61.5}}}, {"quantity": "the reaction energy, in eV", "methods_and_checks": ["Plane-wave PAW DFT on slabs in the DFT code, with no zero-point terms. A learned potential proposed the structures, r²SCAN+rVV10 converged them, and any other method is a single point on those. This sort of step missed our check against measurements. Against 3 measured activation energies of hydrides' and HCl's sticking on Si(001) and Ge(001), with zero-point terms added and the lowest of our mechanisms for each, r²SCAN+rVV10 was off by 0.33 eV on average (98% of their mean size), and too low in each. On the same structures the error was 0.26 eV (77%) in HSE06-D3(BJ), 0.21 eV (62%) in rev-vdW-DF2, 0.19 eV (57%) in RPBE. An apparent activation energy of sticking is only a rough measure of the saddle's energy from the gas. RPBE has no dispersion term, so can put a state that dispersion binds, as it does a large adsorbed molecule, far too high. The methods' agreement is therefore also counted without it."], "members": [{"member": "(000-1) with bilayer steps, at an atom of a step's edge and a top atom bonded to it (bare Si and bare C)", "r²SCAN+rVV10": -2.89, "HSE06-D3(BJ)": -3.08, "rev-vdW-DF2": -2.74, "RPBE": -2.09, "ωB97M-V": -3.04}, {"member": "(0001) with bilayer steps, at an atom of a step's edge and a top atom bonded to it (bare C and bare Si)", "note": "Its reaction energy is for the product in which GeH₃ goes to the Si atom and H to the C atom, and its other values are for a path on which GeH₃ goes to the C atom and H to the Si atom.", "r²SCAN+rVV10": -3.06, "HSE06-D3(BJ)": -3.26, "rev-vdW-DF2": -2.91, "RPBE": -2.42, "ωB97M-V": -3.14}], "agreement": {"margin": 0.03, "all methods but RPBE": {"on_each_member's_sign": {"agree": 2, "disagree": 0}, "on_each_pair's_order": {"agree": 1, "disagree": 0}}, "all methods": {"on_each_member's_sign": {"agree": 2, "disagree": 0}, "on_each_pair's_order": {"agree": 1, "disagree": 0}}, "HSE06-D3(BJ) against r²SCAN+rVV10": {"on_each_member's_sign": {"agree": 2, "disagree": 0}, "on_each_pair's_order": {"agree": 1, "disagree": 0}, "mean_difference": -0.195, "mean_absolute_difference_as_percent_of_the_mean_size": 6.6, "mean_absolute_difference_in_changes_between_members_as_percent_of_their_mean_size": 5.9}, "rev-vdW-DF2 against r²SCAN+rVV10": {"on_each_member's_sign": {"agree": 2, "disagree": 0}, "on_each_pair's_order": {"agree": 1, "disagree": 0}, "mean_difference": 0.15, "mean_absolute_difference_as_percent_of_the_mean_size": 5.0, "mean_absolute_difference_in_changes_between_members_as_percent_of_their_mean_size": 0.0}, "ωB97M-V against r²SCAN+rVV10": {"on_each_member's_sign": {"agree": 2, "disagree": 0}, "on_each_pair's_order": {"agree": 1, "disagree": 0}, "mean_difference": -0.115, "mean_absolute_difference_as_percent_of_the_mean_size": 3.9, "mean_absolute_difference_in_changes_between_members_as_percent_of_their_mean_size": 41.2}, "RPBE against r²SCAN+rVV10": {"on_each_member's_sign": {"agree": 2, "disagree": 0}, "on_each_pair's_order": {"agree": 1, "disagree": 0}, "mean_difference": 0.72, "mean_absolute_difference_as_percent_of_the_mean_size": 24.2, "mean_absolute_difference_in_changes_between_members_as_percent_of_their_mean_size": 94.1}}}]}